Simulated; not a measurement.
{"material": "amorphous SiO₂/largely crystalline HfO₂ with an oxide layer of 75% Sn and 25% Ge", "family": "dipole layers between amorphous silica and largely crystalline hafnia", "design": {"dopant": "Sn", "codopant": "Ge", "share": 25}, "added_cations_1e14_per_cm2": {"Ge": 1.81, "Sn": 5.44}, "method": "Learned potentials made this structure. NEP89 quenched the two films, and PET-MAD relaxed them, and then, with every mass set to 25 u, melted the middle of the stack at 5000 K, held it at 3200 K for 4.5 ps, cooled it to 1400 K in 9 ps and then to 100 K, and relaxed it. r²SCAN at 500 eV (PAW, Γ point, dipole correction) then relaxed it for up to 12 steps, towards 0.12 eV/Å. Atoms tagged 0 stayed where the potentials put them, and those tagged 2 moved as one body. The undoped stacks' and crystalline oxides' values were calculated beforehand in the DFT code, with the same PAW files. A threshold shift is the vacuum step of a blank, which is the same stack with a layer of HfO₂, less this stack's.", "check_against_measurements": "This method missed its check: for six elements, differences between mean shifts were 0.32 V off, where 0.25 was allowed and predicting no change gives 0.44. That supports a large change's direction, and not its size. The other quantities are unchecked. No measured shift was compared for Ge. No measured shift was compared for Sn.", "limits": "There is no silicon channel, gate metal or fixed charge, and the layer was put at the interface by hand. The potentials have no explicit long-range electrostatics. PET-MAD's energies favour large dipoles more than r²SCAN's do, so it probably exaggerates differences between layers. The slab's free faces can set its gap. The melt's height is fixed by an assumed volume for each oxide, which the added thickness mostly repeats.", "note": "This is one small glass. Its step scatters from glass to glass by 0.6 to 1.2 V, depending on the layer, so only the mean of many is a prediction. A state's shares are as the DFT code divides it among the atoms, and another division would give other shares.", "zero_of_the_shifts": "The blank only adds HfO₂ to HfO₂, which should shift nothing, yet its vacuum step lies 0.26 ± 0.05 V from that of the stack with no layer, for an unknown cause. So the zero of these shifts is unsure by about that much, and those from the blank were mostly more negative than the measured ones.", "threshold_shift_of_all_cells_V": {"mean": 0.03, "standard_error": 0.074, "cells": 123, "mean_from_the_stack_with_no_layer": 0.295}, "r2SCAN": {"vacuum_step_hafnia_less_silica_eV": -0.966, "slab_gap_eV": 2.576, "highest_filled_state_shares": {"Si": 0.0, "O": 0.95, "Hf": 0.05, "Sn": 0.0, "Ge": 0.0}, "lowest_empty_state_shares": {"Si": 0.02, "O": 0.55, "Hf": 0.07, "Sn": 0.37, "Ge": 0.0}, "threshold_shift_V": -0.9, "largest_force_left_eV_per_angstrom": 0.098, "dopants": {"Ge": {"effective_coordination_number": 4.43, "oxygen_bond_angstrom": 1.806, "share_of_its_oxygens_on_Si": 0.33, "share_of_its_oxygens_on_Hf": 0.78}, "Sn": {"effective_coordination_number": 4.96, "oxygen_bond_angstrom": 2.02, "share_of_its_oxygens_on_Si": 0.4, "share_of_its_oxygens_on_Hf": 0.72}}, "Si_O_Si_bridges": 38, "oxygens_on_one_Si": 20, "O_O_bonds": 0}, "structure_from_the_learned_potentials": {"cell_angstrom": [10.5, 10.5, 29.0], "elements": "Si O O O O Si O Si O O O O O O O O Si O O O O Si Si O Si Si Si Si O O O O O O O O O Si O O O Si Si O O O Si O Si Si Si Si O O Si O O O O O O O Si Si O O Si Si O Si O O O O O O O Hf O O O O O O Hf Hf Hf Hf Hf Hf Hf O O Hf Hf Hf Hf Hf Hf Hf Hf Hf Hf O O O O O Hf O O O Hf O O Hf O O O O O O O O O O O O O Hf O O Hf O O O O O Hf O O O O O O O O O Sn Sn O O Sn Ge O O O Sn Sn Sn O O O Ge O O O O", "tags": "000001100110010111111111100010001000000110111110011101001001010011111110221112121112121112222121111112212212211121221112221222122211222211122112111111111111111111111111", "positions_angstrom": [[9.438, 1.567, 7.159], [3.667, 6.087, 7.318], [10.252, 8.343, 5.538], [7.912, 2.169, 7.311], [0.241, 3.894, 8.44], [0.116, 7.468, 11.989], [3.361, 9.751, 12.842], [0.986, 3.529, 7.066], [6.335, 0.138, 7.073], [4.525, 2.751, 14.851], [7.57, 7.954, 9.98], [3.45, 8.221, 8.841], [4.907, 9.695, 5.181], [1.453, 2.223, 10.429], [9.073, 8.654, 8.037], [8.619, 4.304, 13.86], [8.985, 5.847, 13.928], [8.077, 1.639, 10.814], [10.442, 4.671, 10.772], [2.332, 1.537, 13.745], [9.509, 6.393, 12.508], [6.201, 7.324, 10.539], [9.202, 1.185, 11.879], [5.247, 7.377, 16.211], [9.679, 4.707, 9.335], [6.342, 1.71, 7.428], [2.511, 9.424, 8.251], [1.383, 8.343, 5.742], [1.569, 6.818, 11.711], [2.467, 2.821, 7.189], [5.47, 8.047, 7.122], [5.261, 2.635, 6.612], [9.383, 1.338, 16.167], [9.355, 0.16, 6.378], [1.267, 4.969, 6.392], [10.402, 2.577, 6.303], [9.43, 6.233, 8.778], [3.481, 10.419, 5.593], [10.253, 1.352, 8.553], [1.784, 10.311, 9.374], [5.429, 6.608, 9.296], [2.72, 5.62, 6.072], [5.729, 4.794, 11.829], [8.264, 3.901, 9.425], [6.18, 2.068, 9.012], [5.221, 8.404, 11.281], [2.642, 0.019, 14.091], [7.583, 8.795, 5.793], [6.082, 9.27, 6.258], [7.236, 2.78, 10.031], [4.591, 8.64, 12.776], [9.054, 7.718, 9.357], [2.229, 6.995, 5.308], [10.255, 0.313, 11.007], [9.071, 9.065, 6.449], [2.196, 9.582, 5.023], [10.079, 2.489, 12.468], [1.453, 8.596, 7.348], [3.56, 4.339, 5.405], [6.933, 2.412, 14.818], [3.37, 10.364, 7.233], [10.101, 8.055, 10.551], [4.518, 7.212, 8.13], [3.714, 2.834, 6.092], [8.666, 0.786, 13.326], [7.743, 6.747, 14.44], [7.32, 4.75, 17.097], [5.889, 3.687, 14.717], [3.775, 10.382, 15.32], [0.687, 0.912, 9.809], [6.309, 3.497, 11.116], [3.457, 1.497, 5.162], [0.276, 9.821, 21.951], [3.781, 2.047, 22.159], [3.87, 3.321, 18.49], [3.816, 9.089, 18.037], [3.949, 6.153, 18.064], [7.28, 0.575, 23.54], [5.517, 3.464, 20.421], [7.275, 9.821, 21.952], [2.192, 4.694, 16.504], [2.022, 8.642, 20.259], [2.047, 3.286, 20.233], [5.527, 6.982, 23.97], [7.565, 5.013, 19.992], [3.779, 0.573, 23.538], [5.796, 2.191, 18.877], [7.232, 9.774, 19.832], [6.783, 8.218, 15.25], [2.028, 8.412, 22.435], [9.028, 3.165, 22.455], [9.026, 4.539, 23.924], [2.029, 1.725, 23.975], [5.553, 7.37, 18.4], [5.528, 8.412, 22.435], [0.306, 7.883, 19.345], [9.095, 2.432, 14.532], [2.338, 10.13, 17.059], [2.361, 3.194, 14.914], [3.757, 4.908, 19.846], [3.693, 9.894, 19.872], [7.277, 5.831, 23.549], [3.777, 5.832, 23.549], [7.759, 0.851, 18.685], [9.027, 6.981, 23.97], [5.526, 9.786, 23.902], [7.044, 8.866, 17.996], [2.026, 4.539, 23.924], [5.529, 3.164, 22.456], [1.95, 5.872, 20.057], [5.613, 5.97, 19.926], [6.918, 10.242, 15.686], [0.277, 5.831, 23.548], [0.236, 6.231, 18.079], [3.776, 4.572, 21.97], [0.279, 0.575, 23.538], [0.656, 9.209, 17.822], [7.088, 3.715, 18.34], [2.263, 1.825, 16.682], [0.277, 4.573, 21.968], [5.527, 4.54, 23.924], [7.278, 4.574, 21.969], [8.986, 8.746, 15.943], [0.278, 2.05, 22.159], [9.031, 9.784, 23.903], [2.026, 6.981, 23.968], [8.748, 4.367, 16.503], [3.778, 7.295, 22.153], [0.277, 7.295, 22.151], [9.028, 8.41, 22.435], [9.242, 6.108, 20.074], [9.001, 3.567, 20.353], [2.03, 3.164, 22.455], [9.029, 1.724, 23.977], [7.277, 7.294, 22.152], [7.28, 2.049, 22.161], [0.631, 3.456, 18.204], [0.228, 8.542, 13.204], [0.304, 4.691, 19.868], [5.531, 1.724, 23.977], [2.029, 9.786, 23.903], [3.38, 5.077, 14.483], [9.055, 8.791, 20.112], [3.773, 9.82, 21.95], [5.817, 9.073, 13.745], [7.219, 6.155, 17.898], [2.117, 7.803, 15.974], [3.988, 7.29, 13.389], [5.446, 0.998, 15.421], [0.192, 4.822, 16.625], [5.171, 1.334, 17.275], [6.103, 4.614, 16.024], [3.417, 6.312, 16.125], [0.802, 3.388, 11.568], [2.504, 0.767, 18.912], [10.262, 6.216, 15.032], [5.866, 4.563, 13.416], [2.926, 5.793, 12.644], [0.302, 8.262, 15.17], [8.424, 10.395, 17.014], [4.193, 4.996, 11.4], [1.382, 10.039, 15.078], [0.368, 3.383, 15.121], [2.237, 2.539, 18.417], [5.445, 0.572, 19.996], [6.6, 6.125, 11.542], [1.859, 4.03, 12.789], [5.484, 8.575, 20.177]]}, "structure_after_r2SCAN": {"cell_angstrom": [10.5, 10.5, 29.0], "elements": "Si O O O O Si O Si O O O O O O O O Si O O O O Si Si O Si Si Si Si O O O O O O O O O Si O O O Si Si O O O Si O Si Si Si Si O O Si O O O O O O O Si Si O O Si Si O Si O O O O O O O Hf O O O O O O Hf Hf Hf Hf Hf Hf Hf O O Hf Hf Hf Hf Hf Hf Hf Hf Hf Hf O O O O O Hf O O O Hf O O Hf O O O O O O O O O O O O O Hf O O Hf O O O O O Hf O O O O O O O O O Sn Sn O O Sn Ge O O O Sn Sn Sn O O O Ge O O O O", "tags": "000001100110010111111111100010001000000110111110011101001001010011111110221112121112121112222121111112212212211121221112221222122211222211122112111111111111111111111111", "positions_angstrom": [[9.438, 1.567, 7.159], [3.667, 6.087, 7.318], [10.252, 8.343, 5.538], [7.912, 2.169, 7.311], [0.241, 3.894, 8.44], [0.042, 7.463, 11.988], [3.268, 9.723, 12.826], [0.986, 3.529, 7.066], [6.335, 0.138, 7.073], [4.403, 2.716, 14.798], [7.562, 7.938, 9.984], [3.45, 8.221, 8.841], [4.907, 9.695, 5.181], [1.427, 2.204, 10.434], [9.073, 8.654, 8.037], [8.528, 4.299, 13.794], [8.87, 5.848, 13.888], [8.069, 1.644, 10.764], [10.391, 4.65, 10.776], [2.202, 1.512, 13.718], [9.385, 6.425, 12.472], [6.18, 7.331, 10.541], [9.157, 1.164, 11.855], [5.118, 7.38, 16.184], [9.661, 4.702, 9.324], [6.342, 1.71, 7.428], [2.511, 9.424, 8.251], [1.383, 8.343, 5.742], [1.486, 6.777, 11.76], [2.467, 2.821, 7.189], [5.47, 8.047, 7.122], [5.261, 2.635, 6.612], [9.238, 1.329, 16.121], [9.355, 0.16, 6.378], [1.267, 4.969, 6.392], [10.402, 2.577, 6.303], [9.43, 6.233, 8.778], [3.481, 10.419, 5.593], [10.253, 1.352, 8.553], [1.779, 10.305, 9.375], [5.426, 6.605, 9.293], [2.72, 5.62, 6.072], [5.667, 4.788, 11.802], [8.234, 3.916, 9.396], [6.161, 2.072, 9.004], [5.21, 8.436, 11.258], [2.534, -0.003, 14.067], [7.583, 8.795, 5.793], [6.082, 9.27, 6.258], [7.217, 2.794, 10.016], [4.525, 8.641, 12.738], [9.044, 7.714, 9.352], [2.229, 6.995, 5.308], [10.225, 0.293, 10.999], [9.071, 9.065, 6.449], [2.196, 9.582, 5.023], [10.026, 2.466, 12.453], [1.453, 8.596, 7.348], [3.56, 4.339, 5.405], [6.819, 2.401, 14.777], [3.37, 10.364, 7.233], [10.092, 8.06, 10.536], [4.518, 7.212, 8.13], [3.714, 2.834, 6.092], [8.574, 0.773, 13.285], [7.616, 6.728, 14.415], [7.185, 4.756, 17.052], [5.758, 3.66, 14.683], [3.66, 10.381, 15.302], [0.669, 0.893, 9.812], [6.294, 3.503, 11.11], [3.457, 1.497, 5.162], [0.154, 9.879, 21.918], [3.658, 2.105, 22.126], [3.742, 3.332, 18.469], [3.694, 9.111, 18.007], [3.814, 6.17, 18.053], [7.157, 0.633, 23.506], [5.397, 3.512, 20.38], [7.153, 9.878, 21.919], [2.062, 4.691, 16.481], [1.901, 8.682, 20.223], [1.923, 3.327, 20.199], [5.405, 7.039, 23.937], [7.432, 5.05, 19.959], [3.656, 0.631, 23.505], [5.665, 2.225, 18.841], [7.114, 9.802, 19.802], [6.68, 8.208, 15.237], [1.905, 8.47, 22.402], [8.906, 3.223, 22.422], [8.904, 4.597, 23.891], [1.907, 1.783, 23.942], [5.424, 7.4, 18.376], [5.406, 8.469, 22.402], [0.186, 7.879, 19.334], [8.985, 2.428, 14.491], [2.217, 10.137, 17.037], [2.249, 3.17, 14.89], [3.622, 4.939, 19.816], [3.576, 9.918, 19.846], [7.155, 5.889, 23.516], [3.655, 5.89, 23.516], [7.649, 0.853, 18.644], [8.905, 7.038, 23.937], [5.404, 9.844, 23.869], [6.932, 8.861, 17.978], [1.903, 4.597, 23.891], [5.406, 3.221, 22.423], [1.801, 5.913, 20.008], [5.489, 6.015, 19.899], [6.802, 10.228, 15.7], [0.155, 5.889, 23.515], [0.085, 6.225, 18.035], [3.653, 4.629, 21.937], [0.156, 0.633, 23.505], [0.527, 9.199, 17.778], [6.974, 3.734, 18.306], [2.146, 1.835, 16.655], [0.154, 4.631, 21.936], [5.405, 4.598, 23.89], [7.156, 4.631, 21.936], [8.868, 8.73, 15.9], [0.156, 2.108, 22.126], [8.908, 9.842, 23.87], [1.904, 7.039, 23.935], [8.609, 4.385, 16.438], [3.656, 7.353, 22.12], [0.154, 7.352, 22.118], [8.906, 8.468, 22.402], [9.116, 6.145, 20.037], [8.869, 3.606, 20.309], [1.907, 3.222, 22.422], [8.906, 1.781, 23.944], [7.155, 7.352, 22.119], [7.157, 2.107, 22.128], [0.497, 3.452, 18.173], [0.143, 8.544, 13.196], [0.163, 4.711, 19.83], [5.408, 1.782, 23.944], [1.906, 9.844, 23.87], [3.276, 5.074, 14.478], [8.946, 8.824, 20.082], [3.651, 9.878, 21.917], [5.722, 9.091, 13.74], [7.077, 6.168, 17.836], [2.006, 7.776, 15.924], [3.959, 7.26, 13.309], [5.341, 0.976, 15.394], [0.06, 4.817, 16.592], [5.066, 1.366, 17.232], [5.955, 4.582, 15.998], [3.302, 6.292, 16.119], [0.75, 3.36, 11.557], [2.369, 0.784, 18.891], [10.147, 6.211, 14.987], [5.743, 4.547, 13.39], [2.884, 5.758, 12.624], [0.189, 8.249, 15.157], [8.339, 10.374, 17.0], [4.136, 4.988, 11.347], [1.272, 10.025, 15.058], [0.252, 3.374, 15.098], [2.106, 2.553, 18.39], [5.326, 0.606, 19.949], [6.538, 6.126, 11.551], [1.808, 4.0, 12.773], [5.359, 8.612, 20.149]]}, "run_times": ["melt and quench of 2 cells with the learned potential PET-MAD, 64 runs (168 atoms): 3,478 to 8,667 s each on 4 vCPUs (AMD EPYC).", "r²SCAN relaxation, 128 runs (168 atoms): 98 to 833 s each on 16 vCPUs (AMD EPYC, Intel Xeon).", "HSE06 single point, 4 runs (168 atoms): 520 to 907 s each on 16 vCPUs (AMD EPYC, Intel Xeon)."]}